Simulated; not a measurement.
{"formula": "Na2NiCoF8", "space_group": "Cmmm", "property": "magnetic ground state among collinear orders", "method": {"name": "r²SCAN+U (U = 2.4 eV on Ni and 2.3 eV on Co)", "program": "dft", "known_error": "On oxides and halides with a U in our tests, it told rightly whether a magnet has a net moment or is an antiferromagnet in 158 of 184, missed measured ordered moments by 0.3 μB on average, and gave an order to 10 of 11 that really have none. Its competing phases and elements may have used any of our builds. Put on one zero, their energies agreed within 0.13 meV per atom in nine of ten, but about one magnetic run in fifty ended in another state."}, "notes": ["The moments are spins alone, and a site's is that within a sphere whose radius is about 0.4 of its atom's shortest bond.", "A label such as F1 counts that element's sites, in the structure's order.", "In our tests on five chlorides and bromides, the gap in r²SCAN with a U was up to 1.5 eV too narrow. We have tested no fluoride, whose gap may be several eV too narrow."], "caution": "Some of these results are doubtful; see the notes after them.", "values": {"magnetic_order": "antiferromagnetic", "kind_of_order_is_decided_in_this_method": false, "net_moment_μB_per_formula_unit": 0.0, "site_moments_μB": {"Ni": [0.94, -0.94], "Co": [3.09, -3.09], "F1": [0.05, -0.05], "F2": [0.17, -0.17], "F3": [0.05, -0.05]}, "list_of_orders": [{"order": "the ground state's order (spins opposed in all of the Co–Ni pairs at 3.07 Å and half of the Ni–Ni pairs at 4.90 Å)", "energy_meV_per_magnetic_atom": -5.8}, {"order": "spins opposed in all of the Co–Ni pairs at 3.07 Å and all of the Ni–Ni pairs at 4.90 Å", "energy_meV_per_magnetic_atom": -5.6}, {"order": "Co opposed to Ni (spins opposed in all of the Co–Ni pairs at 3.07 Å and none of the Ni–Ni pairs at 4.90 Å)", "energy_meV_per_magnetic_atom": -5.4}, {"order": "parallel spins", "energy_meV_per_magnetic_atom": 0}]}, "structure": {"cell": {"a": 6.783, "b": 7.053, "c": 6.151}, "sites": [["Na", "4k", 0, 0, 0.247], ["Ni", "2b", 0.5, 0, 0], ["Co", "2c", 0.5, 0, 0.5], ["F", "4g", 0.2393, 0, 0], ["F", "4h", 0.2325, 0, 0.5], ["F", "8n", 0, 0.3241, 0.2454]], "relaxed_in": "r²SCAN+U (U = 2.4 eV on Ni and 2.3 eV on Co)", "starting_structure": "a calculated one from the Alexandria database"}, "ground_state": {"method": "r²SCAN+U", "program": "dft", "energy_above_hull_meV_per_atom": 27}, "notes_on_the_results": {"notes": ["By their coarse meshes of k-points, the list's energies can be several meV off.", "The magnetic order is undecided, since the lowest states are too close to rank with confidence. One of them has a net moment of 3.0 μB per formula unit, and the values are for another. Spins are opposed in all of the Co–Ni pairs at 3.08 Å. The spins form alternating (112) layers, 2.6 Å apart.", "This is the lowest state found from ten collinear starts. The list's distances and energies, per Ni or Co atom, are from rougher runs with fewer k-points, on the structure relaxed from parallel spins. With the two compared states relaxed and with the full k-points, this state lies 6.1 meV per Ni or Co atom below parallel spins. The gap depends on the order: in r²SCAN+U and on the same k-points, another state, with a net moment of 3.0 μB per formula unit, has a gap that is 0.13 eV narrower. The list leaves out further states, from −3.3 up.", "The electrons with a U may settle in several states, and this is the lowest that a search found in this cell. A run that starts from free atoms' orbitals, with high parallel spins, ends instead in another insulating state. That lies 13 meV per atom above the lowest state that a search of the orbitals finds, with both on a starting guess that a learned potential had relaxed and DFT hadn't."]}}